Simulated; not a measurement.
{"fragment": "MoH(CO)2", "formula": "MoC2HO2", "face": "Mo(110)", "about": "Part of a network of reactions for the thermal atomic layer deposition of Mo on itself. The slab was cut from the crystal at rev-vdW-DF2's lattice (a = 3.149 Å), and is 6.7 Å thick, with its lowest 50% of atoms held. In rev-vdW-DF2's tests of this slab with Cl, CO and an adatom, a finer k-mesh than the energies' moved an energy of adsorption by up to 0.03 eV (1.5%), a wider cell (where the site was the same) by 0.02 eV (0.8%), and more held layers by 0.02 eV (0.9%), where the percentages are of those energies' mean size. ", "method": "Plane-wave PAW DFT. rev-vdW-DF2 made the structures and vibrations, from starts that learned potentials proposed, and r²SCAN+rVV10, optB88-vdW and RPBE are single points on those structures. optB88-vdW is close kin to rev-vdW-DF2, so their agreement shows little, and RPBE has no dispersion, so it binds large fragments too weakly. A star marks what is adsorbed. Each fragment is alone in its cell on a clean face, where a film that grows is crowded and rough. Energies are electronic, with no zero-point energy unless they say so. The slab is Mo64, with its lowest 32 atoms held, in a cell of 1.12 nm² by 22.5 Å, with a dipole correction. Its k-mesh is 2×2 shifted for structures and 3×3 for energies, which are extrapolated from a Gaussian smearing of 0.2 eV. Each energy had a search for lower electronic states. rev-vdW-DF2's also tested for a magnet, and the other methods have spin only where it found one. Free molecules and solids were relaxed in rev-vdW-DF2 too, in cells and meshes of their own, and each method has one cutoff for them and the slab. Atoms count as bonded within 1.22 times the sum of their covalent radii plus 0.1 Å, and hollows of different stacking aren't told apart. Wavenumbers are with the slab held still, so by the reduced mass the stretch of a bond to one of its atoms is too low, by up to about half where that atom is much the lighter.", "search": "The learned potential PET-MAD relaxed 112 starts, which were made by docking it at random sites. It then tried 96 changes to the lowest. Another learned potential relaxed 144 more starts. DFT relaxed 5 of the proposed structures.", "known_errors": ["Against 9 binding energies of H, O and small molecules on Ru, Rh and Ir, derived from measurements, the mean absolute error was 0.33 eV (29% of the mean size) in rev-vdW-DF2, 0.49 (43%) in r²SCAN+rVV10, 0.33 (29%) in optB88-vdW and 0.29 (25%) in RPBE. In rev-vdW-DF2, all of them were too strong. RPBE's error is mostly that of NH₃ and two alkanes, which it binds too weakly or not at all. In rev-vdW-DF2, 7 differences between them of over 0.2 eV (0.61 on average) were 25% off, and 100% had the right sign. So rev-vdW-DF2 missed our pass mark (0.2 eV and 25%, with differences under 50% off and 85% right in sign). Trends between faces are barely tested. No measured case had a halogen, a precursor or a large ligand, or was on Mo or a compound.", "In all 26 whole reactions that were checked against tabulated enthalpies (of metal halides, carbonyls and RuO₄), all four methods put the way from the gaseous precursor to the film too far uphill, by a mean 1.6 to 1.9 eV a molecule (47% to 57% of the mean size). Their spread doesn't show this error, and how it's shared among the steps is unknown.", "A random 75 early fragments were searched again, about three times as hard and from another seed. In rev-vdW-DF2 that found a state over 0.1 eV lower (3% of a mean formation energy) in 6 of them, by at most 0.8 eV. The larger ones among them had had about 50 to 65 starts on PET-MAD, where later ones have 112."], "first_starts_that_became_something_else_on_PET-MAD": {"Mo(CO)2* + H*": 33, "MoH(CO)* + CO*": 3, "Mo(CO)* + CO* + H*": 1}, "formation_energy_eV": {"reaction": "Mo(solid) + 2 CH4(g) + 2 H2O(g) → MoH(CO)2* + 5.5 H2(g)", "rev-vdW-DF2": 1.25, "r²SCAN+rVV10": 1.43, "optB88-vdW": 1.18, "RPBE": 2.4, "range": "1.22 eV, 78% of their mean size (0.25 eV without RPBE)", "signs": "agree"}, "in_rev-vdW-DF2": {"bonded": "Mo to 4 Mo; C to 3 Mo (×2); O to 1 Mo; H to 1 Mo", "bonds_to_the_slab_Å": {"Mo1–Mo(s)": [2.39, 2.67, 2.97, 3.08], "C2–Mo(s)": [2.09, 2.24, 2.42], "C4–Mo(s)": [2.17, 2.28, 2.3], "O5–Mo(s)": [2.1], "H6–Mo(s)": [1.92]}, "own_bonds_Å": {"Mo1–C2": 2.36, "Mo1–O3": 2.04, "C2–O3": 1.32, "Mo1–C4": 2.08, "C4–O5": 1.31, "Mo1–H6": 1.96}, "bader_charge_e": -1.94, "bader_charges_e": {"Mo1": 0.83, "C2": -0.11, "O3": -1.06, "C4": -0.11, "O5": -1.06, "H6": -0.43}, "work_function_eV": {"clean": 4.84, "with_it": 4.82}, "d_band_centre_of_the_bonded_atoms_when_clean_eV": -0.21, "largest_move_of_a_slab_atom_Å": 0.18, "wavenumbers_cm-1": "120 125 161 164 209 263 299 322 349 361 408 446 497 555 990 1154 1179 1255", "poses_and_their_eV_above_it_on_the_structures_mesh": [["Mo to 4 Mo; C to 3 Mo (×2); O to 2 Mo; H to 2 Mo", -0.03], ["Mo to 4 Mo; C to 3 Mo (×2); O to 1 Mo; H to 1 Mo", 0.0], ["Mo to 4 Mo; C to 3 Mo (×2); O to 2 Mo; H to 2 Mo", 0.14]], "structure_Å": "Mo1 0.00 0.00 2.01; C2 2.30 -0.02 1.49; O3 1.90 -0.18 2.73; C4 -0.74 1.89 1.58; O5 -0.59 3.06 2.16; H6 -1.84 -0.48 1.55; Mo(s) 1.57 -1.56 0.03; Mo(s) 0.74 1.09 0.01; Mo(s) -1.12 -1.48 0.09; Mo(s) -2.14 1.12 0.11; Mo(s) 3.38 1.07 0.07; Mo(s) -0.26 3.61 0.17"}, "run_times": ["a search for a fragment's poses with the learned potential PET-MAD (70 atoms): 444 s on 16 vCPUs (AMD EPYC).", "relaxations with a learned potential, and not DFT (70 atoms): 22 s on one shared H100.", "rev-vdW-DF2 relaxation of a slab, 6 runs (64 to 70 atoms): 29 to 151 s each on 16 vCPUs (AMD EPYC).", "rev-vdW-DF2 single point on a slab, with a search for lower electronic states, 4 runs (64 to 70 atoms): 19 to 291 s each on 16 vCPUs (AMD EPYC).", "r²SCAN+rVV10 single point on a slab, with a search for lower electronic states, 2 runs (64 to 70 atoms): 123 to 393 s each on 16 vCPUs (AMD EPYC, Intel Xeon).", "optB88-vdW single point on a slab, with a search for lower electronic states, 2 runs (64 to 70 atoms): 37 to 40 s each on 16 vCPUs (AMD EPYC).", "RPBE single point on a slab, with a search for lower electronic states, 2 runs (64 to 70 atoms): 32 to 41 s each on 16 vCPUs (AMD EPYC).", "rev-vdW-DF2 force constants of an adsorbate by finite differences in the DFT code (70 atoms): 415 s on 16 vCPUs (AMD EPYC)."]}